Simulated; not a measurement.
{"step": "HCl* + O* → OH* + Cl*", "face": "IrAl(110)", "about": "Part of a network of reactions for the thermal atomic layer deposition of IrAl on itself. The slab was cut from the crystal at rev-vdW-DF2's lattice (a = 3.006 Å), and is 6.5 Å thick, with its lowest 50% of atoms held and Al and Ir outermost. In rev-vdW-DF2 it had the lowest surface energy, by only 1 to 3%, of 8 endings of 5 low-index faces that aren't polar, each in its smallest cell, at chemical potentials midway between those of the film's equilibria with its two neighbouring solids. In rev-vdW-DF2's tests of this slab with Cl, CO and an adatom, a finer k-mesh than the energies' moved an energy of adsorption by up to 0.04 eV (2.2%), a wider cell (where the site was the same) by 0.02 eV (1.0%), and more held layers by 0.08 eV (4.1%), where the percentages are of those energies' mean size.", "method": "Plane-wave PAW DFT in our DFT code. rev-vdW-DF2 made the structures and vibrations, from starts that learned potentials proposed, and r²SCAN+rVV10, optB88-vdW and RPBE are single points on those structures. optB88-vdW is close kin to rev-vdW-DF2, so their agreement shows little, and RPBE has no dispersion, so it binds large fragments too weakly. A star marks what is adsorbed. Each fragment is alone in its cell on a clean face, where a film that grows is crowded and rough. Energies are electronic, with no zero-point energy unless they say so. The slab is Al32Ir32, with its lowest 32 atoms held, in a cell of 1.02 nm² by 22.5 Å, with a dipole correction. Its k-mesh is 2×2 shifted for structures and 3×3 for energies, which are extrapolated from a Gaussian smearing of 0.2 eV. Each energy had a search for lower electronic states. rev-vdW-DF2's also tested for a magnet, and the other methods have spin only where it found one. Reactants and products are each at their lowest found, and apart, from runs that aren't among those timed here.", "search": "The learned potential PET-MAD began 18 scans and 40 guesses with the bonds half made, and refined the lowest, which it also tried at 24 other places. Another learned potential climbed from 32 copies of the lowest tops.", "known_errors": ["Against 9 binding energies of H, O and small molecules on Ru, Rh and Ir, derived from measurements, the mean absolute error was 0.33 eV (29% of the mean size) in rev-vdW-DF2, 0.49 (43%) in r²SCAN+rVV10, 0.33 (29%) in optB88-vdW and 0.29 (25%) in RPBE. In rev-vdW-DF2, all of them were too strong. RPBE's error is mostly that of NH₃ and two alkanes, which it binds too weakly or not at all. In rev-vdW-DF2, 7 differences between them of over 0.2 eV (0.61 on average) were 25% off, and 100% had the right sign. So rev-vdW-DF2 missed our pass mark (0.2 eV and 25%, with differences under 50% off and 85% right in sign). Trends between faces are barely tested. No measured case had a halogen, a precursor or a large ligand, or was on Mo or a compound.", "A random 162 steps were searched again on PET-MAD alone, about three times as hard and from another seed. In rev-vdW-DF2 its top was over 0.1 eV lower (about 14% of a typical barrier) in 24, and that much higher in 11. Only 10 of the lower ones were converged saddles that lead to the products, and those were at most 0.5 eV lower.", "As a test of the program alone, VASP made r²SCAN+rVV10 single points on the same structures for 1099 steps of smaller fragments without spin. Its barriers differed from our DFT code's by a mean 0.004 eV (0.6% of their mean size), and by at most 0.03."], "outcome": "Its barrier is unknown, which doesn't show that the step is slow. DFT converged no saddle on the lowest proposed path, and gave no sound estimate of its top.", "reaction_energy_eV": {"rev-vdW-DF2": -0.97, "r²SCAN+rVV10": -1.14, "optB88-vdW": -0.88, "RPBE": -0.72, "range": "0.42 eV, 45% of their mean size (0.26 eV without RPBE)", "signs": "agree"}, "run_times": ["a search for a fragment's poses with the learned potential PET-MAD (66 atoms): 126 s on 16 vCPUs (Intel Xeon).", "a search for a step's saddles with the learned potential PET-MAD (67 atoms): 744 s on 16 vCPUs (Intel Xeon).", "rev-vdW-DF2 search for a saddle and its ends in our DFT code, with the learned potential PET-MAD choosing the steps, 3 runs (67 atoms): 134 to 1,316 s each on 16 vCPUs (AMD EPYC, Intel Xeon).", "rev-vdW-DF2 relaxation of a slab in our DFT code (64 atoms): 18 s on 16 vCPUs (AMD EPYC).", "rev-vdW-DF2 single point on a slab in our DFT code, with a search for lower electronic states, 2 runs (64 atoms): 18 to 173 s each on 16 vCPUs (AMD EPYC).", "r²SCAN+rVV10 single point on a slab in our DFT code, with a search for lower electronic states (64 atoms): 67 s on 16 vCPUs (AMD EPYC).", "optB88-vdW single point on a slab in our DFT code, with a search for lower electronic states (64 atoms): 24 s on 16 vCPUs (AMD EPYC).", "RPBE single point on a slab in our DFT code, with a search for lower electronic states (64 atoms): 18 s on 16 vCPUs (AMD EPYC).", "searches for saddles and their ends with a learned potential, and not DFT (67 atoms): 27 s on one shared H100.", "rev-vdW-DF2 relaxation of a held top in our DFT code, with the learned potential PET-MAD choosing the steps (67 atoms): 84 s on 16 vCPUs (AMD EPYC)."]}